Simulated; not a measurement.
{"formula": "Li4Au2CdAl", "space_group": "P-4m2", "property": "optical response and colour of a metal", "method": {"name": "r²SCAN", "program": "dft", "known_error": "In our tests on 21 metals, its reflectance near 633 nm missed the measured one by 4 percentage points in the median, but by 19 to 28 in copper, TiN and AuAl₂, and in an earlier test by 38 in VN."}, "notes": ["The spectrum is that of independent particles, without local fields or spin–orbit coupling. The free electrons' damping isn't calculated, but taken as 0.1 eV. The transitions between bands are smeared by 0.1 eV, and their lifetimes, which would smooth peaks and dips, are left out.", "A reflectance is a flat surface's at normal incidence, and the colour is that of its mirror reflection in daylight. They and ε are means over polarisations. The film is free-standing and has that mean ε, and the sunlight is AM1.5G. The sphere is far smaller than the wavelength, and a value for a range is a mean over photon energy.", "r²SCAN puts the filled d bands of Au too high, so any transitions from them begin too low, in a true metal by some tenths of an eV.", "The lowest plasmon is taken as the first energy at which ε₁ rises through zero with an ε₂ under 2, or under 5 if that zero is sharp. The strongest peak of energy loss can lie far higher."], "values": {"unscreened_plasma_energy_of_free_electrons_eV": 6.48, "least_unscreened_plasma_energy_over_polarisations_eV": 6.03, "polarisation_of_plasmon_and_onset": "none, as they are those of the mean ε", "lowest_plasmon_eV": 3.64, "interband_onset_eV": null, "width_of_clear_window_above_plasmon_eV": 0.0, "reflectance_percent": {"450 nm": 72, "550 nm": 85, "633 nm": 88, "650 nm": 88}, "permittivity_at_633_nm": {"ε1": -17, "ε2": 5.0}, "interband_ε2": {"0.5 eV": 84, "0.75 eV": 66, "1 eV": 33, "1.25 eV": 17, "1.5 eV": 11, "2 eV": 4.2, "3 eV": 2.9, "5 eV": 6.3}, "plasmonic_quality_−ε1/ε2_at_633_nm": 3.4, "colour_CIELAB": {"L*": 94, "a*": -1, "b*": 9, "C*": 10}, "sunlight_absorbed_by_an_opaque_piece_percent": 17, "daylight_through_a_10_nm_film_percent": 49, "width_of_hyperbolic_range_eV": 0.0, "absorption_of_a_small_sphere_in_water_um2_per_um3": {"400 to 700 nm": 40, "700 to 1350 nm": 1.7}, "mean_interband_ε2_from_800_to_2500_nm": 40}, "structure": {"cell": {"a": 4.413, "c": 6.464}, "sites": [["Li", "1a", 0, 0, 0], ["Li", "1c", 0.5, 0.5, 0.5], ["Li", "2g", 0, 0.5, 0.2568], ["Au", "2g", 0, 0.5, 0.7205], ["Cd", "1b", 0.5, 0.5, 0], ["Al", "1d", 0, 0, 0.5]], "relaxed_in": "r²SCAN", "starting_structure": "a calculated one from the Open Quantum Materials Database"}, "ground_state": {"method": "r²SCAN", "program": "dft", "energy_above_hull_meV_per_atom": 0, "magnetic_order": "none"}, "notes_on_the_results": {"notes": ["The free electrons' plasma energy is 6.48 eV (6.7 across c and 6.0 along c). With the transitions between bands, the lowest plasmon lies at 3.64 eV, where the mean ε₁ rises through zero and ε₂, with the free electrons' part, is 2.3. With such a loss a zero counts only if its width is under a fifth of its energy, and this one's width is 0.53 eV. By axis, the lowest plasmons are: none under 8 eV (a zero at 3.66 eV is too damped) across c and 3.62 eV along c.", "Up to 8 eV, the mean ε₂ of the transitions between bands has a local peak of 6.6 at 4.6 eV. It is already over 1 at 0.3 eV, the lowest energy that is looked at, so no onset is given. It is over 1 at the plasmon, so no clear window, in which it would stay under 1, opens there.", "Between 0.5 and 5 eV, a small sphere of it in water absorbs with its most prominent peak at 3.25 eV, where its cross-section for each volume is 116 μm² per μm³ and ε is −2.9 + 2.5i for the polarisation that absorbs most. The sphere's plasmon needs ε₁ near −3.5 and a small ε₂.", "From 4.57 eV to 4.93 eV, ε₁ is negative for one polarisation and positive for another, and that is the widest of several such stretches. But to count as hyperbolic it has to be larger in size than ε₂ in both, and no such range is 0.05 eV wide. Within that stretch it comes nearest at 4.60 eV, where ε is 0.36 + 5.5i across c and −0.70 + 9.1i along c."]}, "run_times": {"this_property": ["r²SCAN single point with independent-particle optics (8 atoms, 490 k-points, 245-point k-mesh for the optics, 78 bands, k·p interpolation between the k-points): 26 s on 4 vCPUs (AMD EPYC)."]}}